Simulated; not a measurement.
{"formula": "Y2AsP", "space_group": "P4/mmm", "property": "electric field gradients and quadrupole couplings", "method": {"name": "r²SCAN", "program": "dft", "known_error": "In our tests on 74 crystals, 83 quadrupole couplings of various elements lay typically 10% from the measured ones, and within 25% four times in five, though small ones can be far off."}, "notes": ["The gradients are for atoms at rest. Vzz is the tensor's principal value of largest size. A coupling is the size of eQVzz/h, for the isotope's tabulated quadrupole moment Q (Stone, IAEA, INDC(NDS)-0833, 2021). A site's number counts its element's sites in the structure's order."], "caution": "Some of these results are doubtful; see the notes after them.", "structure": {"cell": {"a": 4.069, "c": 5.755}, "sites": [["Y", "1a", 0, 0, 0], ["Y", "1d", 0.5, 0.5, 0.5], ["As", "1b", 0, 0, 0.5], ["P", "1c", 0.5, 0.5, 0]], "relaxed_in": "r²SCAN", "starting_structure": "a calculated one from the Alexandria database"}, "values": {"sites": {"Y1": {"Vzz_1e21_V_per_m2": -0.25, "asymmetry": 0.0}, "Y2": {"Vzz_1e21_V_per_m2": 0.27, "asymmetry": 0.0}, "As": {"Vzz_1e21_V_per_m2": -0.13, "asymmetry": 0.0, "Vzz_axis": "along c (towards a neighbouring Y)", "isotope": "75As", "quadrupole_coupling_size_MHz": 0.965, "highest_NQR_line_MHz": 0.483}, "P": {"Vzz_1e21_V_per_m2": 0.05, "asymmetry": 0.0}}}, "ground_state": {"method": "r²SCAN", "program": "dft", "energy_above_hull_meV_per_atom": 9, "magnetic_order": "none"}, "notes_on_the_results": {"notes": ["At As, a coarser mesh of k-points changes the gradient by 23%.", "By Löwdin's projections, As's p orbital along the axis of Vzz holds 1.36 electrons, and the two across it 1.36 each on average. These counts move charge from anions to cations, so they compare only between sites with like neighbours, and to about 0.03 electron. In our tests an imbalance of under 0.2 electron followed the gradient poorly.", "At Y1, Y2 and P, a coarser mesh of k-points may change the gradient by up to a quarter, or by 0.04 × 10²¹ V/m² where it is small."]}, "run_times": {"this_property": ["r²SCAN single point with electric field gradients (4 atoms, 10,400 k-points): 10 s on 16 vCPUs (Intel Xeon).", "r²SCAN single point with electric field gradients (4 atoms, 3,920 k-points): 20 s on 4 vCPUs (Intel Xeon).", "r²SCAN single point (4 atoms, 2,048 k-points): 14 s on 4 vCPUs (Intel Xeon).", "Together these used 4.9 vCPU-minutes."]}}